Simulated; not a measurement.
{"formula": "TlVO2(SO4)·3H2O", "space_group": "P2_1", "property": "lattice thermal conductivity", "of": {"temperature_K": 300}, "method": {"name": "the phonons' Boltzmann equation with three-phonon, four-phonon and isotope scattering, and wave-like tunnelling between branches, on forces from r²SCAN", "program": "The DFT code, phono3py 4.13 and FourPhonon 1.3, with our own scripts for the force constants", "known_error": "In our tests near 300 K, some in PBEsol, crystals that were too anharmonic for this method or had imaginary modes came out at 0.3 to 4 times the measured value."}, "notes": ["The crystal is taken as perfectly ordered, and any mixing of its elements on one kind of site, as in a solid solution, would usually lower the conductivity, and greatly if their masses differ widely.", "Wavevectors q are in the reciprocal axes of the conventional cell.", "The vibrations are calculated without spin–orbit coupling, which can shift them with such heavy atoms.", "The remaining notes are on the crystal's structure and ground state.", "In our tests on thirteen oxides of pentavalent V, the gap in r²SCAN was from 13% narrower than the measured one to 30% wider, and more often wider."], "caution": "Some of these results are doubtful; see the notes after them.", "values": {"conductivity_W_per_m_K": null}, "structure": {"cell": {"a": 6.212, "b": 9.797, "c": 6.703, "beta": 107.99}, "sites": [["Tl", "2a", 0.1794, -0.0034, 0.1784], ["V", "2a", 0.123, 0.3418, 0.3765], ["H", "2a", 0.0266, 0.1083, 0.6489], ["H", "2a", 0.1906, 0.613, 0.2675], ["H", "2a", 0.2794, 0.5499, 0.6921], ["H", "2a", 0.3252, 0.4161, 0.8177], ["H", "2a", 0.3897, 0.6881, 0.076], ["H", "2a", 0.4694, 0.1968, 0.6903], ["S", "2a", 0.4141, 0.847, 0.7346], ["O", "2a", 0.0449, 0.2895, 0.137], ["O", "2a", 0.0681, 0.5538, 0.2881], ["O", "2a", 0.1821, 0.2006, 0.5164], ["O", "2a", 0.1787, 0.8725, 0.5882], ["O", "2a", 0.2258, 0.4559, 0.6887], ["O", "2a", 0.3777, 0.7097, 0.2134], ["O", "2a", 0.4402, 0.3886, 0.3977], ["O", "2a", 0.4419, 0.7019, 0.7885], ["O", "2a", 0.4609, 0.9341, 0.9186]], "relaxed_in": "r²SCAN", "starting_structure": "a calculated one from the Materials Project"}, "ground_state": {"method": "r²SCAN", "program": "dft", "energy_above_hull_meV_per_atom": 1, "magnetic_order": "none"}, "notes_on_the_results": {"notes": ["The conductivity isn't settled, since the calculation gives its phonons a mean width of 17.1% of their frequencies, counting none as over 100%, which is too wide for the method, whose limit is 8%. That width may be the method's error, since the crystal has stiff bonds, with phonons up to 3681 cm⁻¹, and where such bonds swing, as in a molecular ion, this method can overstate four-phonon scattering. Without four-phonon scattering, whose calculated rates are unsure once they are so high, the mean width would be 4.8%. The fitted force constants give no imaginary phonon.", "The solution itself came to 1.11 W/(m K), as a mean over directions. That and the figures below may be far off, and count as no values. In our tests, crystals that were too anharmonic mostly came out at 0.4 to 0.9 times their measured conductivities, but CuI at 4 times. The force constants were fitted to the forces in 142 randomly displaced supercells, with Born charges found by perturbation theory with r²SCAN.", "By direction, the solution came to 1.30 W/(m K) along a, 0.84 along b and 1.19 along c.", "The heat capacity is 2.20 MJ/(m³ K). In displacements as large as classical thermal motion's, the cubic forces are 17% of the harmonic ones. The strongest bonds set that figure, which says little of a loosely held atom. Over all the modes, most of which carry little heat, the phonons' widths are on average 17.1% of their frequencies, and would be 4.8% without four-phonon scattering. Four-phonon collisions make 32% of the scattering of those that carry the heat.", "Half of the heat is carried by phonons below 37 cm⁻¹, and nine tenths below 316, in a spectrum that reaches 3681 and whose widest gap runs from 1675 to 3049. Half is carried by free paths of over 2.6 nm, in modes that hold 1.1% of the heat capacity. Half is carried by phonons that are faster than 1.6 km/s, and half by those that live longer than 2.9 ps. These medians follow whichever modes still carry the heat, so more scattering can raise them.", "By frequency, in steps of 50 cm⁻¹ from zero, the shares of the heat are 57, 12, 12, 4, 2, 2, 6 and 2%, with 3% above 400. By branch, counted from the lowest at each wavevector, the first 6 carry 22, 22, 6, 3, 4 and 1%, and the other 102 together 43%.", "These are the 8 modes with the largest shares of the heat on this mesh of 175 wavevectors, each with its number of equivalent wavevectors, its frequency, speed and lifetime, and their joint share: branch 2 at q = (1/7, 0, 0), ×2, 19 cm⁻¹, 2.2 km/s, 13 ps, 4.3%; branch 2 at q = (0, 0, 1/5), ×2, 21 cm⁻¹, 2.1 km/s, 9.7 ps, 3.9%; branch 1 at q = (0, 0, 1/5), ×2, 18 cm⁻¹, 1.6 km/s, 16 ps, 3.5%; branch 3 at q = (0, 1/5, 0), ×2, 23 cm⁻¹, 3.0 km/s, 6.8 ps, 3.2%; branch 2 at q = (1/7, 1/5, 0), ×4, 24 cm⁻¹, 1.9 km/s, 7.6 ps, 3.0%; branch 1 at q = (1/7, 0, 0), ×2, 16 cm⁻¹, 1.9 km/s, 12 ps, 2.9%; branch 1 at q = (1/7, 1/5, 0), ×4, 21 cm⁻¹, 1.8 km/s, 6.9 ps, 2.5%; branch 1 at q = (0, 1/5, 0), ×2, 11 cm⁻¹, 1.6 km/s, 18 ps, 2.4%. The modes nearest Γ also stand for the longer waves that the mesh misses, so their shares, and those of the lowest frequencies, depend on the mesh. The four-phonon rates are sampled at random, so the lifetime and share of a mode that is scattered mostly that way can be far off.", "It would be 18% higher without four-phonon scattering, the same with one isotope of each element, and the same by relaxation times, which treat every collision as resisting the flow. Tunnelling between modes gives 72% of it, or 0.80 W/(m K), which is left out of the shares of the heat above. Our own correction for the longest sound waves, which phono3py's mesh samples poorly, gives 4% of the conductivity. In grains of 100 nm, whose walls scatter every phonon, it is 1.09 W/(m K), or 98% as much. That includes 0.80 W/(m K) of tunnelling, which was calculated again with the walls' scattering added to the modes' widths. Of the heat in those grains, tunnelling aside, half is carried below 42 cm⁻¹ and nine tenths below 320, and the lowest three branches carry 45%. With tunnelling, the conductivity within such a grain is 1.27 W/(m K) along a, 0.81 along b and 1.16 along c. Tunnelling isn't calculated again for the mean values without four-phonon scattering and with one isotope of each element, but is held at 0.80 W/(m K).", "By the fitted force constants, the lowest optical mode at Γ is 32 cm⁻¹, with 81% of its kinetic energy on Tl and 12% on O; and the lowest mode of the waves that double the cell, at q = (0, 1/2, 0), is 24 cm⁻¹, with 65% of its kinetic energy on Tl and 22% on O. Under 40 cm⁻¹ the fit can be off by tens of cm⁻¹, and can hide a weak instability. A mode can be low because its atoms are heavy, so these shares needn't show which atom is held most loosely.", "At 300 K its phonons are strongly damped. Heat then also shifts their frequencies, which is left out, and can change the value by a third or more. The widths and the four-phonon share may be too high, and the conductivity too low, since the crystal has stiff bonds, with phonons up to 3681 cm⁻¹, and where such bonds swing, as in a molecular ion, this method can overstate four-phonon scattering. Hydrogen's zero-point motion is large, and its effect on the force constants is left out. In our test, r²SCAN gave LiH 1.5 times its measured conductivity, and NaH 3 times a pressed pellet's.", "A separate calculation of its harmonic spectrum, by frozen waves, found no imaginary mode at its own wavevectors."]}, "run_times": {"this_property": ["Drawing of randomly displaced supercells: 8 s on 4 vCPUs (AMD EPYC).", "r²SCAN single point, 146 runs: from 6 s (108 atoms, 4 k-points) to 48 s (180 atoms, 4 k-points) on 16 vCPUs, summing to 46 min.", "r²SCAN DFPT permittivity and Born charges with their ground state (36 atoms, 24 k-points, further k-points of its own for the field's response): 62 s on 16 vCPUs (Intel Xeon).", "phono3py and FourPhonon, phonon Boltzmann transport with three-phonon scattering and randomly sampled four-phonon processes, after a fit of force constants to given forces (36 atoms, 175 three-phonon q-points): 41 min on 32 vCPUs (AMD EPYC).", "Together these used 34 vCPU-hours."]}}